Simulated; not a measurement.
{"formula": "Lu3Os", "space_group": "Pnma", "property": "Bader charges", "method": {"name": "r²SCAN, with Bader's analysis of the density", "program": "our DFT code", "known_error": "In our tests on over 100 crystals, our DFT code's and VASP's mean charges of an element differed by 0.01 e in the median, and by about 0.3 e at most, in perchlorates, where our DFT code's match a calculation with all the electrons."}, "notes": ["Sites are numbered by element in the order of the structure's list, and are given only where an element's atoms differ by 0.05 e or more.", "A Bader charge is not an oxidation state: in a salt it's usually smaller, and in an alloy it also counts how the atoms share the space.", "Our own script averages the atoms' charges, and gives any maximum of the density on a bond between two like atoms of a non-metal or metalloid to those atoms.", "Electrons between the atoms, as in an electride, count as an atom's unless the density has a maximum there.", "The values leave out spin–orbit coupling."], "structure": {"cell": {"a": 7.272, "b": 8.749, "c": 6.122}, "sites": [["Lu", "4c", 0.0385, 0.25, 0.1241], ["Lu", "8d", 0.1747, 0.0614, 0.6655], ["Os", "4c", 0.3822, 0.25, 0.9631]], "relaxed_in": "r²SCAN", "starting_structure": "a calculated one from the Materials Project"}, "values": {"mean_charges_e": {"Lu": 1.04, "Os": -3.13}, "charges_of_unlike_sites_e": {"Lu1": 1.01, "Lu2": 1.06}, "mean_basin_volumes_Å3": {"Lu": 20.2, "Os": 36.8}}, "ground_state": {"method": "r²SCAN", "program": "our DFT code", "energy_above_hull_meV_per_atom": 0, "magnetic_order": "none"}, "run_times": {"this_property": ["Our DFT code, r²SCAN single point with Bader charges (16 atoms, 240 k-points): 42 s on 16 vCPUs (AMD EPYC)."]}}